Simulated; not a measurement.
{"formula": "YIr2Al9", "space_group": "I4_1/amd", "property": "electric field gradients and quadrupole couplings", "method": {"name": "r²SCAN", "program": "dft", "known_error": "These runs use's own PAW data, which differ from the ground state's."}, "notes": ["The gradients are for atoms at rest. Vzz is the tensor's principal value of largest size. A coupling is the size of eQVzz/h, for the isotope's tabulated quadrupole moment Q (Stone, IAEA, INDC(NDS)-0833, 2021). A site's number counts its element's sites in the structure's order.", "Spin–orbit coupling is left out, which can move the gradients at and beside Ir. In our tests it moved some heavy elements' by next to nothing, and Bi's in Bi₂Se₃ by over half."], "caution": "Some of these results are doubtful; see the notes after them.", "structure": {"origin_choice": 2, "cell": {"a": 10.706, "c": 6.836}, "sites": [["Y", "4a", 0, 0.75, 0.125], ["Ir", "8d", 0, 0, 0.5], ["Al", "4b", 0, 0.25, 0.375], ["Al", "32i", 0.1216, 0.0507, 0.183]], "relaxed_in": "r²SCAN", "starting_structure": "a guess, made by putting other elements into a known structure and scaling its cell"}, "values": {"sites": {"Y": {"Vzz_1e21_V_per_m2": -2.52, "asymmetry": 0.0}, "Ir": {"Vzz_1e21_V_per_m2": 15.4, "asymmetry": 0.34, "Vzz_axis": "at 57° to its shortest bond (to Al)", "isotope": "191Ir", "quadrupole_coupling_size_MHz": 304, "highest_NQR_line_MHz": 155}, "Al1": {"Vzz_1e21_V_per_m2": 0.25, "asymmetry": 0.0, "isotope": "27Al", "quadrupole_coupling_size_MHz": 0.894, "highest_NQR_line_MHz": 0.268}, "Al2": {"Vzz_1e21_V_per_m2": -1.74, "asymmetry": 0.3, "isotope": "27Al", "quadrupole_coupling_size_MHz": 6.15, "highest_NQR_line_MHz": 1.81}}}, "ground_state": {"method": "r²SCAN", "program": "dft", "energy_above_hull_meV_per_atom": 78, "magnetic_order": "none"}, "notes_on_the_results": {"notes": ["By Löwdin's projections in the DFT code, Ir's d orbitals hold 8.22 electrons, and dxy + dx²−y² − (dxz + dyz)/2 − dz² is −0.05, with z along the axis of Vzz. These counts move charge from anions to cations, so they compare only between sites with like neighbours, and to about 0.03 electron. A positive imbalance makes Vzz more positive, but uneven p orbitals, which aren't counted, often outweigh it.", "The gradient at Ir is less sure than the known error says.", "At Y, Al1 and Al2, a coarser mesh of k-points may change the gradient by up to a quarter, or by 0.04 × 10²¹ V/m² where it is small."]}, "run_times": {"this_property": ["r²SCAN single point with electric field gradients (24 atoms, 500 k-points): 85 s on 4 vCPUs (Intel Xeon).", "r²SCAN single point with electric field gradients on a coarser k-mesh as a check (24 atoms, 256 k-points): 41 s on 4 vCPUs (Intel Xeon).", "r²SCAN single point (24 atoms, 256 k-points): 15 s on 16 vCPUs (AMD EPYC).", "Together these used 12 vCPU-minutes."]}}